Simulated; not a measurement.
{"formula": "CaCoGa2", "space_group": "Cmcm", "property": "Bader charges", "method": {"name": "r²SCAN, with Bader's analysis of the density", "program": "our DFT code", "known_error": "In our tests on over 100 crystals, our DFT code's and VASP's mean charges of an element differed by 0.01 e in the median, and by about 0.3 e at most, in perchlorates, where our DFT code's match a calculation with all the electrons."}, "notes": ["A Bader charge is not an oxidation state: in a salt it's usually smaller, and in an alloy it also counts how the atoms share the space.", "Our own script averages the atoms' charges, and gives any maximum of the density on a bond between two like atoms of a non-metal or metalloid to those atoms.", "Electrons between the atoms, as in an electride, count as an atom's unless the density has a maximum there.", "The remaining notes are on the crystal's structure and ground state.", "r²SCAN puts the magnetic metals Cr, Fe and Co too low in energy beside many of their compounds, so one that has been made can seem unstable, most of all where that element is among its competing phases."], "caution": "The crystal's structure or ground state is in some doubt; see the notes after the results.", "structure": {"cell": {"a": 4.014, "b": 10.526, "c": 6.86}, "sites": [["Ca", "4c", 0, 0.0551, 0.25], ["Co", "4c", 0, 0.7828, 0.25], ["Ga", "8f", 0, 0.3313, 0.059]], "relaxed_in": "r²SCAN", "starting_structure": "a calculated one from the Alexandria database"}, "values": {"mean_charges_e": {"Ca": 1.36, "Co": -0.73, "Ga": -0.32}, "mean_basin_volumes_Å3": {"Ca": 14.1, "Co": 17.0, "Ga": 20.7}}, "ground_state": {"method": "r²SCAN", "program": "our DFT code", "energy_above_hull_meV_per_atom": 125, "magnetic_order": "antiferromagnetic"}, "notes_on_the_results": {"notes": ["The remaining notes are on the crystal's structure and ground state.", "DFT often gives a metal weak moments that the real one lacks, so this one's may not be real."]}, "run_times": {"this_property": ["Our DFT code, r²SCAN single point with Bader charges (8 atoms, 768 k-points, spin-polarised): 72 s on 16 vCPUs (AMD EPYC)."]}}